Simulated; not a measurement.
{"formula": "Zn2Mo3O8", "space_group": "P6_3mc", "property": "core-level binding energy in X-ray photoemission", "of": {"line": "Zn 2p3/2"}, "method": {"name": "r²SCAN+U (U = 2.7 eV on Mo) without the valence electrons' spin–orbit coupling, with a core electron taken out of one atom in a supercell of 78 atoms, and the valence electrons relaxed (ΔSCF)", "program": "dft", "known_error": "We have set no line with a U against a measurement. Without one, r²SCAN's own energies in crystals with a gap were usually too high, by up to 1.3 eV for a 1s line and 3.8 for others."}, "notes": ["The hole leaves the supercell charged. The DFT code adds 0.35 eV for its periodic images, with the electrons' permittivity of 4.5 to 7.1 that it gives in r²SCAN.", "Counted from the valence band's top, an energy tells as much of that top as of the atom's charge, and a spectrum that is counted from the Fermi level would lie higher.", "The sites of Zn are numbered as the structure lists them, and a value without a site is the mean over its atoms.", "The energies are the calculation's own, with no measured line to set their scale. In the supercell, the DFT code's search for a lower state of the electrons was off. Satellites, vibrations and surfaces are left out.", "The remaining notes are on the crystal's structure and ground state.", "In our tests on oxides, the gap in r²SCAN with a U missed measured ones by 0.5 eV on average, and was about as often too wide as too narrow.", "A U works against bonds between atoms of Mo or W, and favours moments in their place: in our tests with r²SCAN, it removed the pairs of MoO₂'s measured structure, and took the real La₂Mo₂O₇ from 9 to 67 meV per atom above the hull. This crystal has such bonds, so its energy above the hull is probably too high."], "values": {"binding_energy_from_the_valence_band_top_eV": 1022.74, "binding_energy_from_the_valence_band_top_by_site_eV": {"Zn1": 1022.79, "Zn2": 1022.68}, "counted_from": "the valence band's top"}, "structure": {"cell": {"a": 5.773, "c": 9.91}, "sites": [["Zn", "2b", "1/3", "2/3", 0], ["Zn", "2b", "1/3", "2/3", 0.4318], ["Mo", "6c", 0.1454, 0.8546, 0.6982], ["O", "2a", 0, 0, 0.0554], ["O", "2b", "1/3", "2/3", 0.8039], ["O", "6c", 0.1669, 0.8331, 0.3146], ["O", "6c", 0.4882, 0.5118, 0.5831]], "relaxed_in": "r²SCAN+U (U = 2.7 eV on Mo)", "starting_structure": "a measured one from the Crystallography Open Database"}, "ground_state": {"method": "r²SCAN+U", "program": "dft", "energy_above_hull_meV_per_atom": 94, "magnetic_order": "none"}, "notes_on_the_results": {"notes": ["The same calculation in plain r²SCAN gives a mean of 1023.00 eV."]}, "run_times": {"this_property": ["r²SCAN+U single point (26 atoms, 24 k-points): 9 s on 4 vCPUs (AMD EPYC).", "r²SCAN DFPT permittivity and Born charges with their ground state (26 atoms, 75 k-points, 144-point k-mesh for the field's response in a reduced basis): 2.0 min on 16 vCPUs (AMD EPYC).", "pydefect, image-charge correction: 2 s on 4 vCPUs (Intel Xeon).", "r²SCAN+U ΔSCF core-level binding energy from a ground state and a spin-polarised core-hole run, 2 runs (78 atoms, 2×2×2 k-mesh): 36 to 80 s each on 16 vCPUs (AMD EPYC).", "r²SCAN single point (26 atoms, 24 k-points): 7 s on 4 vCPUs (AMD EPYC).", "r²SCAN ΔSCF core-level binding energy from a ground state and a spin-polarised core-hole run, 2 runs (78 atoms, 2×2×2 k-mesh): 33 to 34 s each on 16 vCPUs (AMD EPYC).", "Together these used 83 vCPU-minutes."]}}